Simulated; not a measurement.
{"formula": "Pd6PtCu2", "space_group": "P4_2/mnm", "property": "plasma frequency and Fermi velocity", "method": {"name": "r²SCAN", "program": "The DFT code and BoltzTraP2 26.3.1", "known_error": "In our tests on 28 metals, its plasma frequencies missed the measured ones by 13% in the median and were mostly too high, most of all in the magnets Fe and FeSn, at 1.7 and 2.6 times the measured."}, "notes": ["BoltzTraP2 interpolated the bands from 1368 irreducible k-points. The sums over the Fermi surface are at 300 K, without spin–orbit coupling. The plasma frequency is Drude's, unscreened. All electrons are taken to have one mean free path λ, which isn't calculated. Correlations that make electrons heavier are left out.", "These are the figures of the magnetic order that is given, and can change much with that order.", "The remaining notes are on the crystal's structure and ground state.", "The magnetic orders were compared without spin–orbit coupling, which is strong on Pt, and can change which is lowest."], "caution": "The crystal's structure or ground state is in some doubt; see the notes after the results.", "structure": {"cell": {"a": 8.193, "c": 3.836}, "sites": [["Pd", "4f", 0.3347, 0.3347, 0], ["Pd", "8i", 0.0002, 0.3302, 0], ["Pt", "2a", 0, 0, 0], ["Cu", "4g", 0.3334, 0.6666, 0]], "relaxed_in": "r²SCAN", "starting_structure": "a calculated one from the Alexandria database"}, "values": {"plasma_frequency_eV": 4.34, "rms_fermi_velocity_1e5_m_per_s": 3.28, "resistivity_times_mean_free_path_1e-16_ohm_m2": 11.3, "lowest_plasma_frequency_eV": 4.17, "highest_plasma_frequency_eV": 4.43, "resistivity_times_mean_free_path_along_best_axis_1e-16_ohm_m2": 10.9, "resistivity_times_mean_free_path_along_worst_axis_1e-16_ohm_m2": 12.2, "spin_polarisation_of_current_percent": 37}, "ground_state": {"method": "r²SCAN", "program": "dft", "energy_above_hull_meV_per_atom": 18, "magnetic_order": "ferromagnetic"}, "notes_on_the_results": {"notes": ["The plasma frequency is 4.43 eV in the ab plane and 4.17 along c, with a root mean square of 4.34.", "The resistivity times λ is 10.9 × 10⁻¹⁶ Ω m² in the ab plane and 12.2 along c, with a harmonic mean of 11.3.", "The mean plasma frequency is 3.59 eV for the majority spin and 2.44 eV for the minority spin, which add in squares. In these sums the two spins have 0.28 and 0.68 states per eV and atom, with root-mean-square velocities of 5.05 and 2.19 × 10⁵ m/s. With one relaxation time, the current's spin polarisation is 37%, in favour of the majority spin.", "The remaining notes are on the crystal's structure and ground state.", "DFT often gives a metal weak moments that the real one lacks, so this one's may not be real."]}, "run_times": {"this_property": ["r²SCAN single point with band energies, 20 runs (18 atoms, 350 k-points, spin-polarised): from 43 s (bands at 42 k-points) to 2.4 min (bands at 160 k-points) on 16 vCPUs (Intel Xeon), summing to 31 min.", "BoltzTraP2, band interpolation and Boltzmann transport, 5 runs (18 atoms, 34 bands): from 17 s (42 irreducible k-points) to 45 s (1,368 irreducible k-points) on 4 vCPUs (AMD EPYC), summing to 2.4 min.", "Together these used 8.3 vCPU-hours."]}}